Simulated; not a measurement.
{"formula": "LaRhO3", "space_group": "Pnma", "property": "each d shell's own U and V, and the gap and moments with them", "method": {"name": "linear response for U and V, starting from the crystal as relaxed in r²SCAN", "program": "dft", "settings": {"element": "Rh"}, "run_in": "PBEsol+U+V", "as_run": ["The DFT code calculated U and V by linear response in PBEsol, without spin and with no atom moved, and repeated that until they were self-consistent."], "by_quantity": ["band gap: PBEsol with its own U and V"], "in_general": "U, the repulsion within a d shell, and V, that with the ligands' p shells, come from their occupations' response to shifted levels, self-consistently in PBEsol, on the ground state's structure and magnetic order. A U belongs to its functional and orbitals, here the 2+ ions'. Gaps missed measured ones by 0.7 eV on average. A 3d oxide's valence top can be falsely O p, as in LiCoO₂. The DFT code calculates the states, their responses and each U and V. Our own scripts take means, gaps and orbitals' shares from its outputs, and the middle of any V that it gives only as a range.", "caveats": ["U and V are calculated, but the orbitals on which they act were chosen here partly for giving gaps nearer to some measured ones, perhaps including this crystal's."]}, "notes": ["The DFT code calculated U and V by linear response in PBEsol, without spin and with no atom moved, and repeated that until they were self-consistent."], "values": {"mean_U_by_linear_response_in_eV": 6.29, "mean_V_to_the_ligands_by_linear_response_in_eV": 0.96, "band_gap_by_PBEsol+U+V_in_eV": 2.27, "largest_moment_of_an_atom_by_PBEsol+U+V_in_μB": 0, "d_share_of_the_valence-band_top_by_PBEsol+U+V_in_%": 28}, "structure": {"cell": {"a": 5.751, "b": 7.904, "c": 5.516}, "sites": [["La", "4c", 0.0616, 0.25, 0.4843], ["Rh", "4a", 0, 0, 0], ["O", "4c", 0.4759, 0.25, 0.5966], ["O", "8d", 0.2004, 0.5493, 0.6951]], "relaxed_in": "r²SCAN", "starting_structure": "a measured one from the Crystallography Open Database"}, "notes_on_the_results": {"notes": ["U: Rh 6.29 eV. V: Rh–O 0.98 eV at 2.05 Å and 0.93 to 0.99 eV at 2.08 Å.", "Raising the d levels of one Rh atom drives electrons out of its shell at 0.250 per eV with the potential held, and at 0.103 once the other electrons have responded. U is roughly the difference of those two rates' reciprocals.", "Occupations of the natural d orbitals, out of 1: Rh, 7.38 electrons, 0.98 × 3, 0.38 × 2 of each spin.", "Band gap: U and V give 2.27 eV, the same U alone gives 2.05 eV, and plain PBEsol gives 0.54 eV.", "Within 0.3 eV of the k-mesh's band edges, the valence band is 64% O p and 28% Rh d, and the conduction band 73% Rh d and 17% O p. Here d is counted on the 2+ ions' orbitals. So large a U sinks the filled d levels too far: the top came out mostly O p even in oxides whose real top is a 3d shell's, such as LiCoO₂, so this can't show whether the real top is d or p."]}, "run_times": {"this_calculation": ["PBEsol+U+V self-consistent Hubbard parameters by DFPT with ground states and bands (20 atoms, 2×2×2 k-mesh, 4-point q-mesh): 3.2 min on 16 vCPUs (AMD EPYC)."]}}